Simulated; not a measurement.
{"formula": "CsRb2ScI6", "space_group": "R3", "property": "relaxed structure and formation energy", "method": {"name": "r²SCAN+rVV10", "program": "our DFT code"}, "notes": ["The values with spin–orbit coupling rest on a further run, with no atom moved. All the others leave it out. In our tests on six compounds, our DFT code and VASP differed by 0.01 eV per atom on average in the coupling's effect on the formation energy.", "The hull is built from a list of measured and predicted phases of these elements, in the same method. Most of those were relaxed by a learned potential and then loosely by DFT, which in a few left the potential's cell as it was.", "In our tests the cohesive energies of 22 transition metals missed by 0.4 eV per atom on average, and a compound carries its elements' errors in proportion.", "A label such as Rb1 counts that element's sites, in the structure's order.", "The formation energy is relative to bcc Cs, bcc Rb, hcp Sc (ferromagnetic in r²SCAN+rVV10, unlike the real metal; the moments lower that metal by about 40 meV per Sc atom) and solid I₂.", "Our list of phases has no other structure of this formula, so none was compared.", "The gap of a halide in r²SCAN+rVV10 is typically 25 to 35% too narrow, by our tests.", "With spin–orbit coupling a gap in r²SCAN+rVV10 is usually too narrow, so it needn't be nearer the real one than the gap without."], "values": {"formation_energy_eV_per_atom": -1.574, "energy_above_hull_meV_per_atom": 73, "cohesive_energy_eV_per_atom": 3.11, "band_gap_eV": 2.98, "gap_is_direct": true, "least_direct_gap_eV": 2.98, "density_g_per_cm3": 3.76, "volume_Å3_per_atom": 49.06, "magnetic_order": "none", "formation_energy_with_spin_orbit_eV_per_atom": -1.558, "band_gap_with_spin_orbit_eV": 2.72, "least_direct_gap_with_spin_orbit_eV": 2.72, "dimensions_of_bonding": 3, "is_polar": true, "nearest_neighbours_Å": {"Sc–I": 2.9, "Rb–I": 3.59, "Cs–I": 3.64}, "neighbours": {"Cs": "6 I (3 at 3.64 and 3 at 3.75 Å) [CsI₆ octahedron, angles 82 to 102°]", "Rb1": "6 I (3 at 3.59 and 3 at 3.89 Å)", "Rb2": "6 I (3 at 3.65 and 3 at 3.74 Å)", "Sc": "6 I at 2.90 Å [ScI₆ octahedron]", "I1": "1 Sc at 2.90 Å, 2 Rb at 3.59 and 3.74 Å and 1 Cs at 3.64 Å", "I2": "1 Sc at 2.90 Å, 2 Rb at 3.65 and 3.89 Å and 1 Cs at 3.75 Å"}, "lowest_mixture_of_other_formulas": [{"formula": "Cs3Sc2I9", "space_group": "P6_3/mmc", "share_of_atoms": 0.467, "formation_energy_eV_per_atom": -1.636, "structure_is_from": "the Materials Project"}, {"formula": "Rb3ScI6", "space_group": "P4_2/m", "share_of_atoms": 0.333, "formation_energy_eV_per_atom": -1.623, "structure_is_by_analogy": true}, {"formula": "RbI", "space_group": "Fm-3m", "share_of_atoms": 0.2, "formation_energy_eV_per_atom": -1.71, "structure_is_from": "the Materials Project"}], "energy_above_that_mixture_meV_per_atom": 73}, "structure": {"cell": {"a": 8.953, "c": 21.205}, "sites": [["Cs", "3a", 0, 0, 0], ["Rb", "3a", 0, 0, 0.2117], ["Rb", "3a", 0, 0, 0.7292], ["Sc", "3a", 0, 0, 0.5099], ["I", "9b", 0.0157, 0.7481, 0.5914], ["I", "9b", 0.0865, 0.3807, 0.1003]], "relaxed_in": "r²SCAN+rVV10", "before_relaxation": {"source": "a calculated one from the Alexandria database", "space_group": "R3", "cell": {"a": 8.962, "c": 22.973}, "sites": [["Cs", "3a", 0, 0, 0], ["Rb", "3a", 0, 0, 0.2039], ["Rb", "3a", 0, 0, 0.7158], ["Sc", "3a", 0, 0, 0.5087], ["I", "9b", 0.0199, 0.7493, 0.5849], ["I", "9b", 0.083, 0.3805, 0.1041]]}}, "notes_on_the_results": {"notes": ["DFT reaches this structure both by itself and after a learned potential has taken the relaxation's first steps. No distortion of lower symmetry was looked for, except any that an order of spins or orbitals brings, so the crystal may be unstable against one.", "No moments survive from a start with parallel spins.", "The band gap is direct, at Γ. The conduction bands are as low at the zone-boundary point k = (0, 0.5, 1), to within 0.01 eV. Here k is in the reciprocal axes of the conventional cell."], "on_the_method": {"known_error": "On compounds with a large volume per atom in our tests, it missed measured formation enthalpies by 0.06 eV per atom and volumes by 1.7% on average. Its competing phases and elements may have used any of our builds. Put on one zero, their energies agreed within 0.13 meV per atom in nine of ten, but about one magnetic run in fifty ended in another state."}}, "run_times": {"relaxation_and_ground_state": ["The learned potential PET-MAD, first guess at the structure, which DFT may not use (10 atoms): 17 s on 4 vCPUs (AMD EPYC).", "Our DFT code, r²SCAN+rVV10 single point, 3 runs (10 atoms): from 10 s (16 k-points) to 20 s (3×3×3 k-mesh, spin-polarised) on 4 vCPUs (Intel Xeon), summing to 47 s.", "Our DFT code, r²SCAN+rVV10 relaxation, 2 runs (10 atoms): 17 s (98 k-points, 2 steps) and 20 s (3×3×3 k-mesh, 9 steps) on 16 vCPUs (Intel Xeon).", "Our DFT code, r²SCAN+rVV10 relaxation, 2 runs (10 atoms, 16 k-points): 19 s (6 steps) and 19 s (2 steps) on 4 vCPUs (Intel Xeon).", "Our DFT code, r²SCAN+rVV10 single point with band energies, 2 runs (10 atoms, 3×3×3 k-mesh): 17 s (bands at 43 k-points) and 20 s (bands at 48 k-points) on 16 vCPUs (Intel Xeon).", "Our DFT code, r²SCAN+rVV10+SOC single point with band energies, 2 runs (10 atoms, 16 k-points): 19 s (bands at 8 k-points) and 19 s (with a search for the band edges over many further k-points) on 16 vCPUs (Intel Xeon).", "Together these used 37 vCPU-minutes."]}}